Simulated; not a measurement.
{"series": "Core levels after adsorption of the disubstituted silanes, SiH2X2, on bare NiSi(010), in the setting Pnma, whose b is the shortest axis", "what_changes": "the group X", "about": "These values are gathered from the members' own records, and the series may have further members that aren't given here. A pair of members is compared in the methods that have both. The methods disagree on it if two put it in opposite orders, each by more than any stated margin, and it's otherwise too close to tell if one is within that margin. Signs are counted likewise. A percentage is null where the mean size is within the margin. Agreement between methods doesn't show that they're right.", "quantities": [{"quantity": "Si 2p3/2 binding energy from the Fermi level, in eV", "methods_and_checks": ["Plane-wave PAW DFT in VASP 6.6.1, as the difference of total energies with and without a core hole, corrected on a surface for the hole's periodic images. Each functional takes the same structure, which r²SCAN+rVV10 in our DFT code relaxed, mostly from a learned potential's proposal. Each element's binding energies are tied to one measured line, so the functionals' agreement on their size shows little, and it's their changes between members that test them. The runs have a frozen core, and on our test molecules r²SCAN's 2p shifts of Al, Si, P and S were on average 6 to 7% larger than all-electron PySCF's, by up to 0.6 eV, and some metals' were off by as large a share or more. A small shift whose initial- and final-state parts nearly cancel can be off by a larger one. A member with unlike atoms of an element gives the sort that its note names. Unless the quantity names an element, that atom can be of another element from one member to the next, as the one that binds comes first. Outside metals each face has its own zero, its vacuum level, so a change of binding energy between faces includes that of their potentials, and spectra wouldn't show it as it stands. Members can differ in their site and coverage, and their own records have the known errors."], "members": [{"member": "SiH2Cl2", "note": "2p3/2 of Si in SiH2Cl2, bonded to 2 H and 2 Cl, and to Si of the surface; its sort is unchecked against measurements", "r²SCAN": 100.61, "RPBE": 100.59, "PBEsol": 100.6}, {"member": "SiH2I2", "note": "2p3/2 of Si in SiH2I2, bonded to 2 H and I, and to Si of the surface; its own record has a doubt; its sort is unchecked against measurements", "r²SCAN": 100.43, "RPBE": 100.41, "PBEsol": 100.42}, {"member": "SiH2(NMe2)2", "note": "2p3/2 of Si in SiH2(NMe2)2, bonded to 2 H and 2 N, and to 2 Ni of the surface; its sort is unchecked against measurements", "r²SCAN": 101.13, "RPBE": 101.11, "PBEsol": 101.09}, {"member": "SiH2(NEt2)2", "note": "2p3/2 of Si in SiH2(NEt2)2, bonded to 2 H and 2 N, and to 2 Ni of the surface; its sort is unchecked against measurements", "r²SCAN": 101.07, "RPBE": 101.05, "PBEsol": 101.03}, {"member": "SiH2(NHtBu)2", "note": "2p3/2 of Si in SiH2(NHtBu)2, bonded to 2 H and 2 N, and to 2 Ni of the surface; its sort is unchecked against measurements", "r²SCAN": 101.22, "RPBE": 101.18, "PBEsol": 101.16}], "agreement": {"margin": 0.1, "all methods": {"on_each_member's_sign": {"agree": 5, "disagree": 0}, "on_each_pair's_order": {"agree": 8, "disagree": 0, "too_close_to_tell": 2}}, "RPBE against r²SCAN": {"on_each_member's_sign": {"agree": 5, "disagree": 0}, "on_each_pair's_order": {"agree": 8, "disagree": 0, "too_close_to_tell": 2}, "mean_difference": -0.024, "mean_absolute_difference_as_percent_of_the_mean_size": 0.0, "mean_absolute_difference_in_changes_between_members_as_percent_of_their_mean_size": 1.9}, "PBEsol against r²SCAN": {"on_each_member's_sign": {"agree": 5, "disagree": 0}, "on_each_pair's_order": {"agree": 8, "disagree": 0, "too_close_to_tell": 2}, "mean_difference": -0.032, "mean_absolute_difference_as_percent_of_the_mean_size": 0.0, "mean_absolute_difference_in_changes_between_members_as_percent_of_their_mean_size": 6.2}}}, {"quantity": "shift of the named atom's line from the free molecule's, in eV", "methods_and_checks": ["Plane-wave PAW DFT in VASP 6.6.1, as the difference of total energies with and without a core hole, corrected on a surface for the hole's periodic images. Each functional takes the same structure, which r²SCAN+rVV10 in our DFT code relaxed, mostly from a learned potential's proposal. Each element's binding energies are tied to one measured line, so the functionals' agreement on their size shows little, and it's their changes between members that test them. The runs have a frozen core, and on our test molecules r²SCAN's 2p shifts of Al, Si, P and S were on average 6 to 7% larger than all-electron PySCF's, by up to 0.6 eV, and some metals' were off by as large a share or more. A small shift whose initial- and final-state parts nearly cancel can be off by a larger one. A member with unlike atoms of an element gives the sort that its note names. Unless the quantity names an element, that atom can be of another element from one member to the next, as the one that binds comes first. Outside metals each face has its own zero, its vacuum level, so a change of binding energy between faces includes that of their potentials, and spectra wouldn't show it as it stands. Members can differ in their site and coverage, and their own records have the known errors."], "members": [{"member": "SiH2Cl2", "note": "2p3/2 of Si in SiH2Cl2, bonded to 2 H and 2 Cl, and to Si of the surface; counted from free SiH2Cl2's Si bonded to 2 H and 2 Cl; its sort is unchecked against measurements", "r²SCAN": -3.52, "RPBE": -3.56, "PBEsol": -3.4}, {"member": "SiH2I2", "note": "2p3/2 of Si in SiH2I2, bonded to 2 H and I, and to Si of the surface; counted from free SiH2I2's Si bonded to 2 H and 2 I; its own record has a doubt; its sort is unchecked against measurements", "r²SCAN": -2.87, "RPBE": -2.9, "PBEsol": -2.81}, {"member": "SiH2(NMe2)2", "note": "2p3/2 of Si in SiH2(NMe2)2, bonded to 2 H and 2 N, and to 2 Ni of the surface; counted from free SiH2(NMe2)2's Si bonded to 2 H and 2 N; its sort is unchecked against measurements", "r²SCAN": -0.48, "RPBE": -0.61, "PBEsol": -0.46}, {"member": "SiH2(NEt2)2", "note": "2p3/2 of Si in SiH2(NEt2)2, bonded to 2 H and 2 N, and to 2 Ni of the surface; counted from free SiH2(NEt2)2's Si bonded to 2 H and 2 N; its sort is unchecked against measurements", "r²SCAN": -0.33, "RPBE": -0.44, "PBEsol": -0.3}, {"member": "SiH2(NHtBu)2", "note": "2p3/2 of Si in SiH2(NHtBu)2, bonded to 2 H and 2 N, and to 2 Ni of the surface; counted from free SiH2(NHtBu)2's Si bonded to 2 H and 2 N; its sort is unchecked against measurements", "r²SCAN": -0.33, "RPBE": -0.45, "PBEsol": -0.32}], "agreement": {"margin": 0.1, "all methods": {"on_each_member's_sign": {"agree": 5, "disagree": 0}, "on_each_pair's_order": {"agree": 9, "disagree": 0, "too_close_to_tell": 1}}, "RPBE against r²SCAN": {"on_each_member's_sign": {"agree": 5, "disagree": 0}, "on_each_pair's_order": {"agree": 9, "disagree": 0, "too_close_to_tell": 1}, "mean_difference": -0.086, "mean_absolute_difference_as_percent_of_the_mean_size": 5.7, "mean_absolute_difference_in_changes_between_members_as_percent_of_their_mean_size": 3.1}, "PBEsol against r²SCAN": {"on_each_member's_sign": {"agree": 5, "disagree": 0}, "on_each_pair's_order": {"agree": 9, "disagree": 0, "too_close_to_tell": 1}, "mean_difference": 0.048, "mean_absolute_difference_as_percent_of_the_mean_size": 3.2, "mean_absolute_difference_in_changes_between_members_as_percent_of_their_mean_size": 2.9}}}, {"quantity": "shift from the substrate's own line, of a surface atom that the species has changed, in eV", "methods_and_checks": ["Plane-wave PAW DFT in VASP 6.6.1, as the difference of total energies with and without a core hole, corrected on a surface for the hole's periodic images. Each functional takes the same structure, which r²SCAN+rVV10 in our DFT code relaxed, mostly from a learned potential's proposal. Each element's binding energies are tied to one measured line, so the functionals' agreement on their size shows little, and it's their changes between members that test them. The runs have a frozen core, and on our test molecules r²SCAN's 2p shifts of Al, Si, P and S were on average 6 to 7% larger than all-electron PySCF's, by up to 0.6 eV, and some metals' were off by as large a share or more. A small shift whose initial- and final-state parts nearly cancel can be off by a larger one. A member with unlike atoms of an element gives the sort that its note names. Unless the quantity names an element, that atom can be of another element from one member to the next, as the one that binds comes first. Outside metals each face has its own zero, its vacuum level, so a change of binding energy between faces includes that of their potentials, and spectra wouldn't show it as it stands. Members can differ in their site and coverage, and their own records have the known errors."], "members": [{"member": "SiH2Cl2", "note": "2p3/2 of surface Ni bonded to 4 Si, and to Cl of the species; its sort is unchecked against measurements", "r²SCAN": -0.87, "RPBE": -0.85, "PBEsol": -0.83}, {"member": "SiH2I2", "note": "2p3/2 of surface Si bonded to 4 Ni and Si, and to Si of the species; its own record has a doubt; its sort is unchecked against measurements", "r²SCAN": -0.32, "RPBE": -0.32, "PBEsol": -0.29}, {"member": "SiH2(NMe2)2", "note": "2p3/2 of surface Ni bonded to H and 4 Si, and to Si of the species; its sort is unchecked against measurements", "r²SCAN": -0.03, "RPBE": -0.04, "PBEsol": -0.04}, {"member": "SiH2(NEt2)2", "note": "2p3/2 of surface Ni bonded to H and 4 Si, and to Si of the species; its sort is unchecked against measurements", "r²SCAN": 0.01, "RPBE": 0.01, "PBEsol": 0.0}, {"member": "SiH2(NHtBu)2", "note": "2p3/2 of surface Ni bonded to H and 5 Si, and to Si of the species; its sort is unchecked against measurements", "r²SCAN": -0.28, "RPBE": -0.25, "PBEsol": -0.24}], "agreement": {"margin": 0.1, "all methods": {"on_each_member's_sign": {"agree": 3, "disagree": 0, "too_close_to_tell": 2}, "on_each_pair's_order": {"agree": 8, "disagree": 0, "too_close_to_tell": 2}}, "RPBE against r²SCAN": {"on_each_member's_sign": {"agree": 3, "disagree": 0, "too_close_to_tell": 2}, "on_each_pair's_order": {"agree": 8, "disagree": 0, "too_close_to_tell": 2}, "mean_difference": 0.008, "mean_absolute_difference_as_percent_of_the_mean_size": 4.0, "mean_absolute_difference_in_changes_between_members_as_percent_of_their_mean_size": 4.9}, "PBEsol against r²SCAN": {"on_each_member's_sign": {"agree": 3, "disagree": 0, "too_close_to_tell": 2}, "on_each_pair's_order": {"agree": 8, "disagree": 0, "too_close_to_tell": 2}, "mean_difference": 0.018, "mean_absolute_difference_as_percent_of_the_mean_size": 8.6, "mean_absolute_difference_in_changes_between_members_as_percent_of_their_mean_size": 7.3}}}, {"quantity": "N 1s binding energy from the Fermi level, in eV", "methods_and_checks": ["Plane-wave PAW DFT in VASP 6.6.1, as the difference of total energies with and without a core hole, corrected on a surface for the hole's periodic images. Each functional takes the same structure, which r²SCAN+rVV10 in our DFT code relaxed, mostly from a learned potential's proposal. Each element's binding energies are tied to one measured line, so the functionals' agreement on their size shows little, and it's their changes between members that test them. The runs have a frozen core, and on our test molecules r²SCAN's 2p shifts of Al, Si, P and S were on average 6 to 7% larger than all-electron PySCF's, by up to 0.6 eV, and some metals' were off by as large a share or more. A small shift whose initial- and final-state parts nearly cancel can be off by a larger one. A member with unlike atoms of an element gives the sort that its note names. Unless the quantity names an element, that atom can be of another element from one member to the next, as the one that binds comes first. Outside metals each face has its own zero, its vacuum level, so a change of binding energy between faces includes that of their potentials, and spectra wouldn't show it as it stands. Members can differ in their site and coverage, and their own records have the known errors."], "members": [{"member": "SiH2(NMe2)2", "note": "1s of N in SiH2(NMe2)2, bonded to 2 C and Si, and to Si of the surface; its sort is unchecked against measurements", "r²SCAN": 399.96, "RPBE": 399.94, "PBEsol": 400.06}, {"member": "SiH2(NEt2)2", "note": "1s of N in SiH2(NEt2)2, bonded to 2 C and Si, and to Si of the surface; its sort is unchecked against measurements", "r²SCAN": 399.66, "RPBE": 399.64, "PBEsol": 399.76}, {"member": "SiH2(NHtBu)2", "note": "1s of N in SiH2(NHtBu)2, bonded to H, C and Si, and to Si of the surface; its sort is unchecked against measurements", "r²SCAN": 399.43, "RPBE": 399.41, "PBEsol": 399.48}], "agreement": {"margin": 0.1, "all methods": {"on_each_member's_sign": {"agree": 3, "disagree": 0}, "on_each_pair's_order": {"agree": 3, "disagree": 0}}, "RPBE against r²SCAN": {"on_each_member's_sign": {"agree": 3, "disagree": 0}, "on_each_pair's_order": {"agree": 3, "disagree": 0}, "mean_difference": -0.02, "mean_absolute_difference_as_percent_of_the_mean_size": 0.0, "mean_absolute_difference_in_changes_between_members_as_percent_of_their_mean_size": 0.0}, "PBEsol against r²SCAN": {"on_each_member's_sign": {"agree": 3, "disagree": 0}, "on_each_pair's_order": {"agree": 3, "disagree": 0}, "mean_difference": 0.0833, "mean_absolute_difference_as_percent_of_the_mean_size": 0.0, "mean_absolute_difference_in_changes_between_members_as_percent_of_their_mean_size": 9.4}}}, {"quantity": "C 1s binding energy from the Fermi level, in eV", "methods_and_checks": ["Plane-wave PAW DFT in VASP 6.6.1, as the difference of total energies with and without a core hole, corrected on a surface for the hole's periodic images. Each functional takes the same structure, which r²SCAN+rVV10 in our DFT code relaxed, mostly from a learned potential's proposal. Each element's binding energies are tied to one measured line, so the functionals' agreement on their size shows little, and it's their changes between members that test them. The runs have a frozen core, and on our test molecules r²SCAN's 2p shifts of Al, Si, P and S were on average 6 to 7% larger than all-electron PySCF's, by up to 0.6 eV, and some metals' were off by as large a share or more. A small shift whose initial- and final-state parts nearly cancel can be off by a larger one. A member with unlike atoms of an element gives the sort that its note names. Unless the quantity names an element, that atom can be of another element from one member to the next, as the one that binds comes first. Outside metals each face has its own zero, its vacuum level, so a change of binding energy between faces includes that of their potentials, and spectra wouldn't show it as it stands. Members can differ in their site and coverage, and their own records have the known errors."], "members": [{"member": "SiH2(NMe2)2", "note": "1s of C in SiH2(NMe2)2, bonded to 3 H and N; its own record has a doubt; its sort is unchecked against measurements. With a hole in every cell the work function is under 2 eV, so the species probably draws too many electrons.", "r²SCAN": 286.54, "RPBE": 286.52, "PBEsol": 286.47}, {"member": "SiH2(NEt2)2", "note": "1s of C in SiH2(NEt2)2, bonded to 2 H, N and C; the mean of 2 at 286.18 and 2 at 285.85 in r²SCAN; its own record has a doubt; its sort is unchecked against measurements", "r²SCAN": 286.01, "RPBE": 286.0, "PBEsol": 285.99}, {"member": "SiH2(NHtBu)2", "note": "1s of C in SiH2(NHtBu)2, bonded to N and 3 C; the mean of 1 at 286.49 and 1 at 286.66 in r²SCAN; its sort is unchecked against measurements", "r²SCAN": 286.58, "RPBE": 286.57, "PBEsol": 286.62}], "agreement": {"margin": 0.1, "all methods": {"on_each_member's_sign": {"agree": 3, "disagree": 0}, "on_each_pair's_order": {"agree": 2, "disagree": 0, "too_close_to_tell": 1}}, "RPBE against r²SCAN": {"on_each_member's_sign": {"agree": 3, "disagree": 0}, "on_each_pair's_order": {"agree": 2, "disagree": 0, "too_close_to_tell": 1}, "mean_difference": -0.0133, "mean_absolute_difference_as_percent_of_the_mean_size": 0.0, "mean_absolute_difference_in_changes_between_members_as_percent_of_their_mean_size": 1.8}, "PBEsol against r²SCAN": {"on_each_member's_sign": {"agree": 3, "disagree": 0}, "on_each_pair's_order": {"agree": 2, "disagree": 0, "too_close_to_tell": 1}, "mean_difference": -0.0167, "mean_absolute_difference_as_percent_of_the_mean_size": 0.0, "mean_absolute_difference_in_changes_between_members_as_percent_of_their_mean_size": 19.3}}}]}